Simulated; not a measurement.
{"formula": "Am2(CN2)3", "space_group": "C2/m", "property": "orbital make-up of the electronic states", "method": {"name": "r²SCAN, with Löwdin's projections of the states", "program": "our DFT code", "known_error": "In our tests on 61 crystals, our DFT code and VASP agreed within 0.05 eV on a centre and 1 point on a share nine times in ten, but another choice of orbitals often changes a share by 10 to 60% of itself, and typically moves a centre by 0.1 eV, or by 0.3 for an early metal's d and 0.7 for a metal's p."}, "notes": ["Our DFT code projects the states on free atoms' orbitals, made orthogonal by Löwdin's method, and our own script averages over energy, so counts and shares are approximate.", "A shell's centre is the mean energy of the middle 80% of its filled states, over all its element's atoms, and its marks are the means around their 10% and 90% points. Its count includes its share of the bonds, so a formally empty shell has one too.", "What a shell has below the lowest energy that is counted, as in the 2s bands of N, O and F, is left out, so its count can be short.", "Energies are from the Fermi level, and states are counted down to −12 eV. A shell may have gaps between its marks, so its centre is a mean and needn't be a level. Weight in a distant band can pull a mark far out, and the centre too.", "In reality the 5f states of Am are much changed by spin–orbit coupling and by correlation, which are left out, so their figures are only a rough guide.", "Densities of states are of both spins, and are converged to about 5%, except beside narrow peaks and in dips. Those at the Fermi level are averaged over about 0.1 eV, so beside a steep edge they take in its tail.", "The rest of the states lies in shells that aren't named, such as most elements' outer s, or in no orbital, as between the atoms. Most metals' empty p shells aren't projected on, so their neighbours' counts and shares take in part of that weight.", "The d shell of Am is wide enough to take in part of the neighbours' states, so its weight in the filled states and at the Fermi level can be too high.", "The remaining notes are on the crystal's structure and ground state.", "Nearly all the compounds of Am from which the hull is built are copies of like elements' compounds, so a missing competing phase is likelier than usual.", "A partly filled 5f shell has several states in r²SCAN, and a calculation can end in one that is up to 0.1 eV per atom above the lowest, with another gap and another ranking of the magnetic orders. In our tests, r²SCAN's volumes for metals with moments on americium ran from 4 to 15% too large. In our tests against measurement, r²SCAN bound trivalent americium too weakly, by about 0.8 eV for each Am atom, and tetravalent by 0.4. So it can make americium divalent where it really isn't.", "The ground state's moments on americium are the spins alone, without the orbital moments that spin–orbit coupling brings. In trivalent americium, the usual kind, the orbital moment cancels the spin, so americium may really have no moment.", "DFT can miss strong correlation in the 5f bands of americium, so the real states at the Fermi level may be quite different.", "Without a U, r²SCAN can turn an insulating salt or complex with moments into a metal.", "r²SCAN can give a metal moments that are too large, or that the real one lacks, and can choose the wrong order."], "caution": "The crystal's structure or ground state is in some doubt; see the notes after the results.", "structure": {"cell": {"a": 14.646, "b": 3.943, "c": 5.294, "beta": 95.89}, "sites": [["Am", "4i", 0.1353, 0, 0.5649], ["C", "2a", 0, 0, 0], ["C", "4i", 0.3299, 0, 0.9167], ["N", "4i", 0.0096, 0, 0.2324], ["N", "4i", 0.3125, 0, 0.6822], ["N", "4i", 0.3441, 0, 0.1461]], "relaxed_in": "r²SCAN", "starting_structure": "a guess, made by putting other elements into another crystal's structure, with its cell estimated from like compounds, by learned potentials and a fit to DFT's volumes"}, "values": {"filled_shells": {"Am 6d": {"electrons_per_atom": 1.3, "centre_eV": -5.07, "lower_mark_eV": -7.4, "upper_mark_eV": -1.9}, "Am 5f": {"electrons_per_atom": 6.2, "centre_eV": -1.0, "lower_mark_eV": -2.3, "upper_mark_eV": -0.5}, "C 2p": {"electrons_per_atom": 1.9, "centre_eV": -5.81, "lower_mark_eV": -6.8, "upper_mark_eV": -4.7}, "N 2p": {"electrons_per_atom": 3.8, "centre_eV": -4.38, "lower_mark_eV": -7.1, "upper_mark_eV": -1.5}}, "states_at_the_fermi_level_per_eV_per_atom": 0.11, "mean_states_per_eV_per_atom_in_ranges_from_the_fermi_level": {"−1.5 to 0 eV": 0.79, "−0.3 to 0 eV": 0.19, "0 to 0.3 eV": 0.33, "0 to 1.5 eV": 0.12}, "shares_at_the_fermi_level_percent": {"Am 5f": 83, "N 2p": 13, "Am 6d": 2, "C 2p": 1, "the rest": 2}, "states_at_the_fermi_level_per_eV_per_atom_of_its_element": {"Am 6d": 0.013, "Am 5f": 0.52, "C 2p": 0.005, "N 2p": 0.026}}, "ground_state": {"method": "r²SCAN", "program": "our DFT code", "energy_above_hull_meV_per_atom": 0, "magnetic_order": "ferromagnetic", "kind_of_order_is_decided_in_this_method": false}, "notes_on_the_results": {"notes": ["Within 1.5 eV of the Fermi level the density of states, per eV and atom and averaged over about 0.1 eV, is highest (1.36) at −0.70 eV. It stays above half of that from −1.43 to −0.43 eV. Within 1.5 eV of the Fermi level it is lowest (0.000) at +1.40 eV.", "The remaining notes are on the crystal's structure and ground state.", "The magnetic order is undecided, since the lowest states are too close to rank with confidence.", "Spin–orbit coupling takes the ground state's density of states at the Fermi level from 0.11 to 0.35 per eV per atom."]}, "run_times": {"this_property": ["Our DFT code, r²SCAN single point with density of states (11 atoms, 567 k-points, 3,757-point k-mesh for the density of states, spin-polarised): 3.5 min on 16 vCPUs (Intel Xeon)."]}}